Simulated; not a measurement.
{"formula": "SnF4", "space_group": "P2_1/c", "property": "orbital make-up of the electronic states", "method": {"name": "r²SCAN+rVV10, with Löwdin's projections of the states", "program": "our DFT code", "known_error": "In our tests on 61 crystals, our DFT code and VASP agreed within 0.05 eV on a centre and 1 point on a share nine times in ten, but another choice of orbitals often changes a share by 10 to 60% of itself, and typically moves a centre by 0.1 eV, or by 0.3 for an early metal's d and 0.7 for a metal's p."}, "notes": ["Our DFT code projects the states on free atoms' orbitals, made orthogonal by Löwdin's method, and our own script averages over energy, so counts and shares are approximate.", "A shell's centre is the mean energy of the middle 80% of its filled states, over all its element's atoms, and its marks are the means around their 10% and 90% points. Its count includes its share of the bonds, so a formally empty shell has one too.", "What a shell has below the lowest energy that is counted, as in the 2s bands of N, O and F, is left out, so its count can be short.", "Energies are from the valence-band top, and states are counted down to −12 eV, or −17 for Sn 5s. A shell may have gaps between its marks, so its centre is a mean and needn't be a level. Weight in a distant band can pull a mark far out, and the centre too.", "The shares of the highest filled and the lowest empty state are means over any states that are degenerate with them. Those within 0.3 eV can differ, since a flatter band nearby can outweigh that state.", "The rest of the states lies in shells that aren't named, such as most elements' outer s, or in no orbital, as between the atoms.", "These states are calculated without spin–orbit coupling, which would split Sn 5p.", "The remaining notes are on the crystal's structure and ground state.", "The gap of a halide in r²SCAN+rVV10 is typically 25 to 35% too narrow, by our tests."], "caution": "The crystal's structure or ground state is in some doubt; see the notes after the results.", "structure": {"cell": {"a": 5.221, "b": 5.136, "c": 5.758, "beta": 119.83}, "sites": [["Sn", "2a", 0, 0, 0], ["F", "4e", 0.1174, 0.1872, 0.3524], ["F", "4e", 0.3761, 0.6512, 0.6401]], "relaxed_in": "r²SCAN+rVV10", "starting_structure": "a calculated one from the Open Quantum Materials Database"}, "values": {"filled_shells": {"Sn 5s": {"electrons_per_atom": 0.5, "centre_eV": -5.88, "lower_mark_eV": -6.9, "upper_mark_eV": -2.5}, "Sn 5p": {"electrons_per_atom": 0.7, "centre_eV": -3.55, "lower_mark_eV": -5.3, "upper_mark_eV": -1.3}, "F 2p": {"electrons_per_atom": 5.6, "centre_eV": -1.82, "lower_mark_eV": -4.5, "upper_mark_eV": -0.3}}, "shares_within_0.3_eV_of_the_valence_band_top_percent": {"F 2p": 99, "the rest": 1}, "shares_within_0.3_eV_of_the_conduction_band_bottom_percent": {"Sn 5s": 61, "F 2p": 26, "Sn 5p": 2, "the rest": 11}, "shares_of_the_highest_filled_state_percent": {"F 2p": 99, "the rest": 1}, "shares_of_the_lowest_empty_state_percent": {"Sn 5s": 64, "F 2p": 25, "the rest": 11}}, "ground_state": {"method": "r²SCAN+rVV10", "program": "our DFT code", "energy_above_hull_meV_per_atom": 30, "magnetic_order": "none"}, "notes_on_the_results": {"notes": ["The remaining notes are on the crystal's structure and ground state.", "Started from a learned potential's guess instead, DFT relaxes the crystal into another form, with space group I4/mmm and 12.66 Å³ per atom, which is 30 meV per atom lower.", "The crystal lies 30 meV per atom above another structure of this formula, a measured one (COD 1528582) in space group I4/mmm."]}, "run_times": {"this_property": ["Our DFT code, r²SCAN+rVV10 single point with density of states (10 atoms, 150 k-points, 1,452-point k-mesh for the density of states): 23 s on 16 vCPUs (Intel Xeon)."]}}